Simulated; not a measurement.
{"formula": "BeMnPaO5", "space_group": "C2/c", "property": "effective masses", "method": {"name": "r²SCAN+U without spin–orbit coupling or phonons, as the bare bands' conductivity masses, averaged over each edge's carriers at 300 K", "program": "The DFT code and BoltzTraP2 26.3.1"}, "notes": ["A carrier's mass is the harmonic mean over directions.", "The distance to the next band is the least at one k-point, among the states within 0.1 eV of the edge.", "A density-of-states mass is that of one band with both spins which would hold as many carriers.", "The moments are held in their order, which a real crystal may have lost at 300 K. Another order, even of nearly the same energy, can halve or double a heavy mass.", "These masses can depend strongly on the U, and with the same U two codes differed by a quarter in one of our tests. Real carriers in such a crystal may hop as small polarons, which are left out.", "In reality an actinide's 5f bands are much changed by spin–orbit coupling and by correlation, which are left out, so the figures for any edge that is made of them are only a rough guide.", "The remaining notes are on the crystal's structure and ground state.", "Few compounds of Pa have been made, so a missing competing phase is likelier than usual.", "In our tests on oxides, the gap in r²SCAN with a U missed measured ones by 0.5 eV on average, and was about as often too wide as too narrow.", "r²SCAN+U can choose the wrong magnetic order, or give one to a crystal that really has none."], "caution": "Some of these results are doubtful; see the notes after them.", "structure": {"cell": {"a": 6.473, "b": 8.648, "c": 6.391, "beta": 99.28}, "sites": [["Be", "4e", 0, 0.2738, 0.25], ["Mn", "4a", 0, 0, 0], ["Pa", "4e", 0, 0.619, 0.25], ["O", "4e", 0, 0.8795, 0.25], ["O", "8f", 0.1602, 0.1566, 0.1563], ["O", "8f", 0.1055, 0.3918, 0.4352]], "relaxed_in": "r²SCAN+U (U = 1.7 eV on Mn)", "starting_structure": "a calculated one from the Alexandria database"}, "values": {"electron_mass_mₑ": 4.0, "electron_masses_by_direction_mₑ": {"at 19° from the normal to the bc plane": 2.6, "at 19° from c": 4.5, "along b": 7.3}, "electron_density_of_states_mass_mₑ": 3.2, "effective_density_of_conduction_states_at_300_K_per_cm3": 1.4e+20, "conduction_bottom_at": "Γ", "distance_to_the_next_conduction_band_of_its_spin_eV": 0.21, "distance_to_the_conduction_bottom_of_the_other_spin_eV": 0.71, "hole_mass_mₑ": 3.9, "hole_masses_by_direction_mₑ": {"at 8° from [10−1]": 3.2, "at 8° from [101]": 4.1, "along b": 4.8}, "hole_density_of_states_mass_mₑ": 3.7, "effective_density_of_valence_states_at_300_K_per_cm3": 1.8e+20, "valence_top_at": "Γ", "distance_to_the_next_valence_band_of_its_spin_eV": 0.1, "distance_to_the_valence_top_of_the_other_spin_eV": 0.19}, "ground_state": {"method": "r²SCAN+U", "program": "dft", "energy_above_hull_meV_per_atom": 75, "magnetic_order": "ferromagnetic", "kind_of_order_is_decided_in_this_method": false}, "notes_on_the_results": {"notes": ["The remaining notes are on the crystal's structure and ground state.", "The crystal's relaxation moved far from the starting structure.", "The magnetic order is undecided, since the lowest states are too close to rank with confidence.", "The gap depends on the order: in r²SCAN+U and on the same k-points, another state, with opposed spins and no net moment, has a gap that is 0.17 eV wider."], "on_the_method": {"known_error": "We have no test on magnets or on bands as narrow as its electrons' and holes', whose masses depend strongly on the functional and the U, and whose real carriers often hop as small polarons."}}, "run_times": {"this_property": ["r²SCAN+U single point with band energies, 5 runs (16 atoms, 216 k-points, spin-polarised): from 14 s (bands at 90 k-points) to 63 s (bands at 320 k-points) on 16 vCPUs, summing to 2.8 min.", "BoltzTraP2, band interpolation and Boltzmann transport (16 atoms, 8 bands, 527 irreducible k-points): 10 s on 4 vCPUs (AMD EPYC).", "Together these used 45 vCPU-minutes."]}}